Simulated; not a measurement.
{"formula": "Si3N4", "space_group": "P31c", "property": "point defect", "of": {"defect": "N on Si's site", "site": ["Si", "6c", 0.082, 0.5125, 0]}, "method": {"name": "HSE06 supercell at one k-point, with the atoms relaxed from where r²SCAN left them after a search in PBEsol, and corrected for its size, with r²SCAN's changes of energy in a larger supercell of 168 atoms", "program": "VASP 6.6.1, with our DFT code for the band gap and the permittivities, and pydefect 0.10.1 for the correction", "known_error": "This sort of defect wasn't checked systematically, but donors' levels deeper than 0.1 eV were 0.3 eV from measured ones on average, and anion vacancies' 0.5 eV; those tests had no larger supercell and no relaxation in the hybrid."}, "notes": ["Only the nearest neighbours are listed, so longer bonds may be left out. An element's sites are numbered in the order in which the structure lists them.", "The remaining notes are on the crystal's structure and ground state.", "The gap in r²SCAN is typically 20 to 30% too narrow, by our tests."], "caution": "Some of these results are doubtful; see the notes after them.", "structure": {"cell": {"a": 7.752, "c": 5.62}, "sites": [["Si", "6c", 0.082, 0.5125, 0], ["Si", "6c", 0.0863, 0.8329, 0.2921], ["N", "2a", 0, 0, 0.2927], ["N", "2b", "1/3", "2/3", 0.9444], ["N", "6c", 0.0034, 0.6852, 0.0386], ["N", "6c", 0.0455, 0.3902, 0.2727]], "relaxed_in": "r²SCAN", "starting_structure": "a calculated one from the Materials Project"}, "values": {"host_band_gap_eV": 6.13, "stable_charges": [1, 0, -1, -2, -3], "further_charges_may_be_stable": true, "transition_levels": [{"charges": "+1/0", "above_valence_band_eV": 1.22, "below_conduction_band_eV": 4.92}, {"charges": "0/-1", "above_valence_band_eV": 2.9, "below_conduction_band_eV": 3.23}, {"charges": "-1/-2", "above_valence_band_eV": 3.79, "below_conduction_band_eV": 2.35}, {"charges": "-2/-3", "above_valence_band_eV": 4.26, "below_conduction_band_eV": 1.87}], "capture_of_a_carrier": {"charge_before": 0, "captures": "electron", "zero_phonon_line_eV": 3.23, "relaxation_energy_eV": 0.51, "mean_phonon_energy_meV": 127, "huang_rhys_factor": null, "classical_barrier_to_nonradiative_capture_eV": 3.64, "emission_peak_if_radiative_eV": 2.72, "emission_width_at_300_K_eV": 0.6}}, "ground_state": {"method": "r²SCAN", "program": "our DFT code", "energy_above_hull_meV_per_atom": 0, "magnetic_order": "none"}, "notes_on_the_results": {"notes": ["Charges from +1 to −3 were calculated, in a supercell of 84 atoms whose images lie 9.6 Å apart. There, at one mean-value k-point, away from Γ, VASP relaxed 50 defect structures with PBEsol, and then, with r²SCAN, the best at each charge that the defect held. A relaxation stops, often at its first step in the second functional, once it is predicted to gain under 4 meV more in the first or 8 meV in the second, and that gain is counted. One that runs out of steps may have up to 50 meV left. The size correction (after Kumagai and Oba) uses a static permittivity of 7.6 to 7.8 by axis. Each of two sites of Si had its own search through the charges. The numbers here are for the site Si1, on which the defect costs least in r²SCAN, to within 0.05 eV, at a charge of 0.", "VASP then relaxed the perfect cell and five of the defect's structures in HSE06, on the same lattice. The perfect cell's atoms moved by up to 0.01 Å, which gained 0.00 eV, and the defect's structures were given the same moves beforehand. The valence-band top is the perfect cell's highest level, moved by r²SCAN's step from its k-point to the true top, and the gap of 6.1 eV is HSE06's by our DFT code.", "With r²SCAN, VASP also relaxed the states that are stable or nearly so in a larger supercell, of 168 atoms whose images lie 13.4 Å apart, and corrected them likewise. That changed their energies by −0.02 eV at +1, 0.00 eV at 0, +0.03 eV at −1, 0.00 eV at −2 and −0.17 eV at −3. HSE06 wasn't run in that cell, and its energies at those charges are given the same changes. A still larger cell might move a level by up to as much again, either way.", "As the Fermi level rises through the gap, the defect's charge seems to go from +1 to 0, then −1, then −2, then −3. (+1/0) lies 1.22 eV above the valence-band top and 4.92 eV below the conduction-band bottom. (0/−1) lies 2.90 eV above the valence-band top and 3.23 eV below the conduction-band bottom. (−1/−2) lies 3.79 eV above the valence-band top and 2.35 eV below the conduction-band bottom. (−2/−3) lies 4.26 eV above the valence-band top and 1.87 eV below the conduction-band bottom.", "Counting from the valence-band top, the study from r²SCAN's energies, in the same gap, has (+1/0) at 1.22 eV; (0/−1) at 3.17 eV; (−1/−2) at 3.56 eV; (−2/−3) at 4.18 eV.", "At a charge of +1, it has 4 N at 1.47 to 1.59 Å, where Si had 4 N at 1.74 Å. At a charge of 0, with one unpaired electron and 75% of the atoms' spin on two N, it has 3 N at 1.41 to 1.47 Å, where Si had 4 N at 1.74 Å, and lies 0.4 Å off the site. At a charge of −1, it has 3 N at 1.43 to 1.48 Å, where Si had 4 N at 1.74 Å, and lies 0.4 Å off the site. At a charge of −2, with one unpaired electron and 75% of the atoms' spin on one N, it has 2 N at 1.45 Å, where Si had 4 N at 1.74 Å, and lies 0.5 Å off the site. At a charge of −3, it has 2 N at 1.43 to 1.72 Å, where Si had 4 N at 1.74 Å, and lies 1.5 Å off the site.", "The defect's own relaxation in HSE06 gained 0.01 eV at +1, 0.01 eV at 0, 0.01 eV at −1, 0.02 eV at −2 and 0.01 eV at −3.", "At a charge of 0 the defect can capture an electron from the conduction-band bottom, which frees 3.23 eV. The atoms then move, by 5.8 amu^½ Å in mass-weighted distance, and give 0.51 eV to phonons, so the emission peaks at 2.72 eV. Of that relaxation, 0.27 eV is the correction for the cell's size, mostly for the ions' polarisation beyond it. The motion and its forces are only those within the cell. By the forces that set off that motion, the phonons' mean energy is 127 meV, and so the Huang–Rhys factor is 4.0. That makes the band 0.60 eV wide at half its height in the cold, and 0.60 eV at 300 K. The two states' parabolas cross 3.6 eV up, which is the classical barrier to capture without light. Any error in HSE06's gap passes into these energies. Stiff modes rule the phonons' mean energy, and far softer ones the atoms' motion, so that Huang–Rhys factor can't be trusted. In our one test, HSE06 put the emission of C in GaN 0.6 eV too low.", "The levels on the other site are only for information, and are from r²SCAN's energies in the first supercell, counted from HSE06's valence-band top. On Si2 it costs 0.27 eV less in mid-gap, and has (+1/0) at 1.38 eV; (0/−1) at 2.29 eV; (−1/−2) at 3.56 eV; (−2/−3) at 4.60 eV.", "The study in r²SCAN has these doubts, which the hybrid hasn't tested. A separate search, for the crystal's doping limits, found this defect lower in the first supercell, with a formation energy at the valence-band top of 12.28 eV at a charge of −1, 15.88 eV at −2, 20.35 eV at −3, 24.70 eV at −4, 29.95 eV at −5 and 43.64 eV at −7, though perhaps on another site. So a stable charge or a level may be missing or wrong here.", "HSE06 often makes so wide a gap too narrow, by a few tenths of an eV or, in the widest, by over 2 eV, so levels may lie further from one edge or both than is given, and one just inside the true gap may be missed.", "Another form of this crystal is 3 meV per atom lower, so this one may be unstable to a distortion that this supercell can't hold."]}, "run_times": {"this_property": ["Our DFT code, r²SCAN single point (28 atoms, 36 k-points): 8 s on 4 vCPUs (AMD EPYC).", "Our DFT code, HSE06 single point with band energies (28 atoms, 24 k-points, bands at 1 k-point): 51 s on 16 vCPUs (AMD EPYC).", "Our DFT code, r²SCAN single point with band energies (28 atoms, 80 k-points, bands at 4 k-points): 10 s on 4 vCPUs (AMD EPYC).", "Our DFT code, r²SCAN DFPT Γ-point phonons, permittivity and Born charges with their ground state (28 atoms, 36 k-points, 36-point k-mesh for the density and further k-points of its own for the field's response): 52 s on 16 vCPUs (AMD EPYC).", "pydefect, finite-size charge corrections, 62 runs: 1 to 3 s each on 4 vCPUs, summing to 2.1 min.", "Its runs, timed or not, include those on the perfect crystal, and the semilocal search for the defect's structures."]}}